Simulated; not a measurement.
{"formula": "Sn3SbF9", "space_group": "Pbcm", "property": "refractive index and optical absorption", "method": {"name": "r²SCAN by independent particles, moved to HSE06's gap, without excitons, local fields, phonons or spin–orbit coupling", "program": "dft", "known_error": "In our tests on 54 crystals with direct gaps over 1.2 eV, it missed the refractive index measured below the gap by 3% on average, while Abbe numbers were about a quarter too high, and absorption near the edge was often only half the measured."}, "notes": ["If p, d or f levels of Sb form a band edge, spin–orbit coupling mixes them, which can brighten a weak or forbidden transition, though not one that parity forbids, and can shrink the spread between polarisations.", "The onsets rest on HSE06's gap, which is too narrow in such halides, and leave out excitons, which lower a real edge and so take back part of that error. In our tests on five, that gap lay from 1.5 eV under the measured edge of absorption to 0.3 above it.", "The remaining notes are on the crystal's structure and ground state.", "The gap of a halide in r²SCAN is typically 25 to 35% too narrow, by our tests."], "structure": {"cell": {"a": 4.699, "b": 9.237, "c": 20.9}, "sites": [["Sn", "4c", 0.056, 0.25, 0], ["Sn", "8e", 0.4845, 0.5138, 0.1206], ["Sb", "4d", 0.0644, 0.7465, 0.25], ["F", "4d", 0.173, 0.4184, 0.25], ["F", "8e", 0.1979, 0.0432, 0.0519], ["F", "8e", 0.2154, 0.172, 0.1854], ["F", "8e", 0.2276, 0.6305, 0.6597], ["F", "8e", 0.3847, 0.1781, 0.5605]], "relaxed_in": "r²SCAN", "starting_structure": "a calculated one from the Materials Project"}, "values": {"refractive_index_at_long_wavelengths": 1.78, "electronic_permittivity": 3.16, "refractive_index_at_589_nm": 1.82, "refractive_index_at_589_nm_by_polarisation": {"along a": 1.78, "along b": 1.82, "along c": 1.87}, "birefringence_at_long_wavelengths": 0.079, "birefringence_at_589_nm": 0.095, "abbe_number": 23, "onset_of_direct_absorption_at_1_per_μm_eV": 4.92, "onset_above_band_gap_eV": 0.4, "onset_of_direct_absorption_at_10_per_μm_eV": 5.03, "direct_absorption_at_589_nm_per_μm": 0, "efficiency_of_an_ideal_solar_cell_0.5_μm_thick_by_direct_absorption_percent": 0.0}, "ground_state": {"method": "r²SCAN", "program": "dft", "energy_above_hull_meV_per_atom": 2, "magnetic_order": "none"}, "notes_on_the_results": {"notes": ["Every transition is moved up by 0.62 eV, which makes the least direct gap 4.52 eV, as in HSE06. That is also its band gap.", "The transition across r²SCAN's least direct gap, at Γ, is forbidden or nearly so: its Kane energy 2|p|²/m is under 0.01 eV. The first transition at that point whose mean Kane energy is 1 eV or more lies 0.39 eV higher.", "Direct absorption that is under 1 per μm, but can still matter in a thick piece, begins at the least direct gap of 4.52 eV.", "Some polarisation reaches 1 per μm at 4.90 eV, and at 5.15 eV all of them do, a spread of 0.25 eV. By axis, it is first reached at 5.15 eV along a, 5.01 eV along b and 4.90 eV along c.", "Up to 12 eV, the mean ε₂, smoothed, has peaks of 5.8 at 5.9 eV and 2.6 at 9.2 eV."]}, "run_times": {"this_property": ["HSE06 single point with band energies (52 atoms, 8 k-points, bands at 3 k-points): 58 s on 32 vCPUs (AMD EPYC).", "r²SCAN single point with independent-particle optics, 2 runs (52 atoms, 20 k-points): 34 s (1 k-point for the optics, 98 empty bands) and 16 min (180 empty bands) on 16 vCPUs (AMD EPYC).", "Together these used 5.0 vCPU-hours."]}}